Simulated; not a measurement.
{"formula": "Cs5BiMo4O16", "space_group": "C2/c", "property": "point defect", "of": {"defect": "Bi on Cs's site", "site": ["Cs", "4e", 0, 0.0606, 0.25]}, "method": {"name": "r²SCAN supercell at one k-point, searched from several starting structures in PBEsol, corrected for its size, and set against HSE06's band edges", "program": "VASP 6.6.1, with our DFT code for the band edges and the permittivity, and pydefect 0.10.1 for the correction"}, "notes": ["The remaining notes are on the crystal's structure and ground state.", "With spin–orbit coupling a gap in r²SCAN is usually too narrow, so it needn't be nearer the real one than the gap without."], "caution": "Some of these results are doubtful; see the notes after them.", "structure": {"cell": {"a": 8.393, "b": 25.449, "c": 10.475, "beta": 109.98}, "sites": [["Cs", "4e", 0, 0.0606, 0.25], ["Cs", "8f", 0.1106, 0.4405, 0.9434], ["Cs", "8f", 0.121, 0.1879, 0.948], ["Bi", "4e", 0, 0.3043, 0.25], ["Mo", "8f", 0.2094, 0.3122, 0.6386], ["Mo", "8f", 0.2247, 0.0725, 0.6468], ["O", "8f", 0.0027, 0.0753, 0.5799], ["O", "8f", 0.0268, 0.31, 0.4829], ["O", "8f", 0.1084, 0.1792, 0.4024], ["O", "8f", 0.1918, 0.363, 0.7453], ["O", "8f", 0.1893, 0.3658, 0.2648], ["O", "8f", 0.1996, 0.4388, 0.4862], ["O", "8f", 0.2119, 0.4809, 0.2419], ["O", "8f", 0.2284, 0.2511, 0.727]], "relaxed_in": "r²SCAN", "starting_structure": "a calculated one from the Materials Project"}, "values": {"host_band_gap_eV": 4.87, "stable_charges": [4, 3, 2, 1, 0], "further_charges_may_be_stable": true, "transition_levels": [{"charges": "+4/+3", "above_valence_band_eV": null, "below_conduction_band_eV": null}, {"charges": "+3/+2", "above_valence_band_eV": null, "below_conduction_band_eV": null}, {"charges": "+2/+1", "above_valence_band_eV": 3.37, "below_conduction_band_eV": 1.5}, {"charges": "+1/0", "above_valence_band_eV": 3.72, "below_conduction_band_eV": 1.15}], "formation_energy_with_fermi_level_at_valence_band_top_eV": {"+4": null, "+3": null, "+2": -4.83, "+1": -1.46, "0": 2.26}, "formation_energy_with_fermi_level_in_mid_gap_eV": 0.04, "growth_for_these_energies": {"favours_the_defect": "most", "chemical_potentials_from_elements_at_0_K_eV": {"Bi": 0.0, "Cs": -2.52}, "in_equilibrium_with": ["elemental Bi", "solid CsBiMo₂O₈ from the Materials Project"]}, "opposite_growth": {"chemical_potentials_from_elements_at_0_K_eV": {"Bi": -2.19, "Cs": -3.1}, "in_equilibrium_with": ["O₂ gas at 1000 K and 1 bar", "solid Cs₂MoO₄ from the Materials Project", "solid Cs₂Mo₂O₇"], "adds_to_formation_energy_eV": 1.6}, "unpaired_electrons": {"+4": 0, "+3": 1, "+2": 0, "+1": 1, "0": 0}, "capture_of_a_carrier": {"charge_before": 1, "captures": "hole", "zero_phonon_line_eV": 3.37, "relaxation_energy_eV": 1.99, "mean_phonon_energy_meV": null, "huang_rhys_factor": null, "classical_barrier_to_nonradiative_capture_eV": null, "emission_peak_if_radiative_eV": 1.38, "emission_width_at_300_K_eV": 0.82}}, "ground_state": {"method": "r²SCAN", "program": "our DFT code", "energy_above_hull_meV_per_atom": 0, "magnetic_order": "none"}, "notes_on_the_results": {"notes": ["Charges from +4 to 0 were calculated, in a supercell of 104 atoms whose images lie 11.0 Å apart. There, at one mean-value k-point, away from Γ, VASP relaxed 22 defect structures with PBEsol, and then, with r²SCAN, the best at each charge that the defect held. A relaxation stops, often at its first step in the second functional, once it is predicted to gain under 4 meV more in the first or 8 meV in the second, and that gain is counted. One that runs out of steps may have up to 50 meV left. The size correction (after Kumagai and Oba) uses a static permittivity of 7.6 to 14.1 by axis. Of three sites it is on the one that is lowest at a charge of +4, by 0.32 and 0.68 eV in PBEsol. Its other charges were started only there, and on another site its levels may differ.", "Aligned by the mean electrostatic potential, HSE06's valence-band top lies 0.55 eV below r²SCAN's, and its conduction-band bottom 0.30 eV above r²SCAN's, whose gap is 4.03 eV with the supercell's settings. These values leave out spin–orbit coupling, which narrows the ground state's gap by 0.45 eV. Unless it is said below, a deep level stays put while those edges move, so its depth changes by that edge's shift.", "It isn't clear whether one of its orbitals shifts with a band edge from r²SCAN to HSE06, which leaves its level (+4/+3) and its level (+3/+2) unsettled.", "At a charge of +4, it has 7 O at 2.20 to 3.52 Å, where Cs had 10 O at 3.04 to 3.47 Å (of which 3 O are now 3.32 to 4.25 Å away), and lies 0.4 Å off the site, and one O atom has moved 1.1 Å towards the defect's site. At a charge of +3, with one unpaired electron and 82% of the atoms' spin on one Bi and six O, it has 7 O at 2.20 to 3.51 Å, where Cs had 10 O at 3.04 to 3.47 Å (of which 3 O are now 3.34 to 4.22 Å away), and lies 0.5 Å off the site, and one O atom has moved 1.2 Å towards the defect's site. At a charge of +2, it has 7 O at 2.18 to 3.48 Å, where Cs had 10 O at 3.04 to 3.47 Å (of which 3 O are now 3.34 to 4.16 Å away), and lies 0.5 Å off the site, and one O atom has moved 1.1 Å towards the defect's site. At a charge of +1, with one unpaired electron and 80% of the atoms' spin on one Bi, it has 8 O at 2.29 to 3.60 Å, where Cs had 10 O at 3.04 to 3.47 Å (of which 2 O are now 4.05 to 4.16 Å away), and 4 O atoms have moved 0.9 to 1.0 Å off their sites. At a charge of 0, it has 5 O at 2.22 to 3.54 Å, where Cs had 10 O at 3.04 to 3.47 Å (of which 5 O are now 3.43 to 4.39 Å away), and lies 0.5 Å off the site, and one O atom has moved 1.4 Å off its site.", "At a charge of +1 the defect can capture a hole from the valence-band top, which frees 3.37 eV. The atoms then rearrange, by 20.2 amu^½ Å in mass-weighted distance, and give 1.99 eV to phonons, so the emission peaks at 1.38 eV. Of that relaxation, 0.43 eV is the correction for the cell's size, mostly for the ions' polarisation beyond it. The motion and its forces are only those within the cell. An atom moves by 1.5 Å or more, so that distance is too long if a like site lies nearer. By the forces that set off that motion, the phonons' mean energy is 37 meV, and so the Huang–Rhys factor is 54. That makes the band 0.64 eV wide at half its height in the cold, and 0.82 eV at 300 K. The two states' parabolas cross 0.24 eV up, which is the classical barrier to capture without light. Any error in HSE06's gap passes into these energies. One pair of parabolas doesn't describe so long a move, so the phonons' energy, the Huang–Rhys factor and the barrier can't be trusted. The hole is taken from its band's edge, though by this method it first traps itself in this crystal, by 0.84 eV, which would lower the zero-phonon line by as much. In our tests in GaN, this method's emission peaks were 0.15 to 0.9 eV too low.", "No run was made at a negative charge, since the search stops where PBEsol shows no level of the defect's own for more electrons, so such a state isn't ruled out. Not every starting structure settled in the search for a distortion that traps an electron at a charge of +4, so a lower state at a charge of +3 may have been missed.", "Where this defect's charge is +4, an atom has left its site, or a carrier lies some way off, so the defect has no clear centre. The size correction's point charge is then put at whichever of several places, among the defect's parts, makes the correction largest. One point charge describes so extended a defect only roughly, so that energy and its levels are less sure.", "These further numbers aren't settled. At a charge of +3 the search for a trapped electron found one that is bound, but its level reached the gap's other edge, where this method can't follow it.", "These numbers aren't settled, and are only for information. With the Fermi level at the valence-band top, the formation energy came out at −5.54 eV at a charge of +3.", "O₂ is taken as no richer than at 1000 K and 1 bar, and all else is at 0 K. With the Fermi level near enough to the valence-band top its energy is below zero, so it would form until it had pushed the Fermi level back.", "The size correction reaches 1.5 eV, so the energy at a charge of +4 is less sure. Only the nearest neighbours are listed, so longer bonds may be left out. In such a compound of Bi and Mo, HSE06's gap may be too wide as well as too narrow, and the levels' depths err with it. The edges' error also passes into the formation energies of charged states, and of those with a shallow or localised carrier.", "At one or more charges, the potentials at the distant atoms, on which the correction for the supercell's size is aligned, disagree among themselves. So that correction is unusually uncertain there, and the values that it's likeliest to spoil aren't given.", "The remaining notes are on the crystal's structure and ground state.", "The ground state's band edges weren't searched for again with spin–orbit coupling, so its gap with that may be too wide.", "Without spin–orbit coupling, a wide gap in r²SCAN of an oxide of Bi is typically within about 10% of the measured edge of absorption."], "on_the_method": {"known_error": "This sort of defect wasn't checked systematically, but donors' levels deeper than 0.1 eV were 0.4 eV from measured ones on average, and anion vacancies' 0.6 eV; formation energies were 0.5 eV off for Schottky and Frenkel pairs, nearly all in halides, and a like calculation of neutral oxygen vacancies was 0.8 eV off."}}, "run_times": {"this_property": ["Our DFT code, r²SCAN single point (52 atoms, 10 k-points): 12 s on 16 vCPUs (AMD EPYC).", "Our DFT code, HSE06 single point with band energies (52 atoms, 6 k-points, bands at 1 k-point): 6.3 min on 32 vCPUs (Intel Xeon).", "Our DFT code, r²SCAN single point with band energies (52 atoms, 20 k-points, bands at 4 k-points): 53 s on 16 vCPUs (Intel Xeon).", "Our DFT code, r²SCAN DFPT Γ-point phonons, permittivity and Born charges with their ground state (52 atoms, 10 k-points, further k-points of its own for the field's response): 4.5 min on 16 vCPUs (AMD EPYC).", "pydefect, finite-size charge corrections, 30 runs: 2 to 5 s each on 4 vCPUs, summing to 81 s.", "Its runs, timed or not, include those on the perfect crystal, and any on an element, but not those behind its hull of competing phases."]}}